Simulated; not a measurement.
{"formula": "ScTaO4", "space_group": "P2/c", "property": "core-level binding energy in X-ray photoemission", "of": {"line": "Ta 4f7/2"}, "method": {"name": "HSE06 without the valence electrons' spin–orbit coupling, with a core electron taken out of one atom in a supercell of 48 atoms, and the valence electrons relaxed (ΔSCF)", "program": "dft", "known_error": "In our tests without moments, this calculation in HSE06 put 15 measured lines of elements past Ti too low by 0.4 to 2.8 eV, so only differences between one element's crystals should be set against measurements."}, "notes": ["The hole leaves the supercell charged. The DFT code adds 0.54 eV for its periodic images, with the electrons' permittivity of 4.5 to 4.9 that it gives in r²SCAN.", "Counted from the valence band's top, an energy tells as much of that top as of the atom's charge, and a spectrum that is counted from the Fermi level would lie higher.", "By the DFT code's own estimate, its PAW data for the atom with the hole could move these energies by up to 0.25 eV.", "The energies are the calculation's own, with no measured line to set their scale. In the supercell, the DFT code's search for a lower state of the electrons was off. Satellites, vibrations and surfaces are left out.", "The remaining notes are on the crystal's structure and ground state.", "In a wide-gap oxide of Ti, V, Nb, Ta, Mo or W, the gap in r²SCAN is typically 0 to 15% below the measured edge of absorption, by our tests."], "caution": "The crystal's structure or ground state is in some doubt; see the notes after the results.", "values": {"binding_energy_from_the_valence_band_top_eV": 22.47, "counted_from": "the valence band's top"}, "structure": {"cell": {"a": 4.806, "b": 5.69, "c": 5.111, "beta": 91.41}, "sites": [["Sc", "2e", 0, 0.177, 0.25], ["Ta", "2f", 0.5, 0.6777, 0.25], ["O", "4g", 0.2358, 0.1159, 0.5944], ["O", "4g", 0.2824, 0.3932, 0.0646]], "relaxed_in": "r²SCAN", "starting_structure": "a calculated one from the Materials Project"}, "ground_state": {"method": "r²SCAN", "program": "dft", "energy_above_hull_meV_per_atom": 0, "magnetic_order": "none"}, "notes_on_the_results": {"notes": ["The same calculation in plain r²SCAN gives 23.61 eV. Part of that difference is the core's own, and alike in all of the element's crystals.", "The remaining notes are on the crystal's structure and ground state.", "Learned potentials relaxed some other structures of this formula and put them higher, and DFT didn't calculate them, so one may still be lower."]}, "run_times": {"this_property": ["HSE06 single point (12 atoms, 32 k-points): 7 s on 16 vCPUs (AMD EPYC).", "r²SCAN DFPT permittivity and Born charges with their ground state (12 atoms, 72 k-points, further k-points of its own for the field's response): 8 s on 16 vCPUs (AMD EPYC).", "pydefect, image-charge correction: 1 s on 4 vCPUs (AMD EPYC).", "HSE06 ΔSCF core-level binding energy from a ground state and a spin-polarised core-hole run (48 atoms, 2×2×2 k-mesh): 5.4 min on 16 vCPUs (AMD EPYC).", "r²SCAN single point (12 atoms, 32 k-points): 5 s on 4 vCPUs (AMD EPYC).", "r²SCAN ΔSCF core-level binding energy from a ground state and a spin-polarised core-hole run (48 atoms, 2×2×2 k-mesh): 17 s on 16 vCPUs (AMD EPYC).", "Together these used 96 vCPU-minutes."]}}